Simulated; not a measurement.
{"series": "Ions by the loss of Cl from GeCl₃₋ₙBrₙ, in the gas", "what_changes": "the number of Cl ligands that Br replaces, n", "about": "These values are gathered from the members' own records, and the series may have further members that aren't given here. A pair of members is compared in the methods that have both. The methods disagree on it if two put it in opposite orders, each by more than any stated margin, and it's otherwise too close to tell if one is within that margin. Signs are counted likewise. A percentage is null where the mean size is within the margin. Agreement between methods doesn't show that they're right.", "quantities": [{"quantity": "the threshold at 0 K of dissociative attachment, with the electron on what is lost, in eV", "methods_and_checks": ["A threshold is the least energy that an electron has to bring for the parts at rest, with no barrier or resonance calculated, and a negative one means that the step gives out energy. Single points in PySCF, in a triple-zeta basis with diffuse functions (quadruple zeta for CCSD(T)), on ωB97X-D3(BJ) structures, with a shared spin–orbit shift and, unless the value is vertical, zero-point energy. A member may never have been made. Each ion has the lowest form that any start reached. Other isomers weren't searched for, and may lie lower. Thresholds of attachment aren't checked against measurements."], "members": [{"member": "e⁻ + GeCl3 → GeCl2 + Cl⁻", "ωB97M-V": -1.7, "PBE0-D3(BJ)": -1.49, "r²SCAN-D4": -1.45, "B2GP-PLYP-D3(BJ)": -1.6, "CCSD(T)": -1.64}, {"member": "e⁻ + GeCl2Br → GeClBr + Cl⁻", "ωB97M-V": -1.64, "PBE0-D3(BJ)": -1.44, "r²SCAN-D4": -1.4, "B2GP-PLYP-D3(BJ)": -1.54, "CCSD(T)": -1.59}, {"member": "e⁻ + GeClBr2 → GeBr2 + Cl⁻", "ωB97M-V": -1.58, "PBE0-D3(BJ)": -1.39, "r²SCAN-D4": -1.36, "B2GP-PLYP-D3(BJ)": -1.5, "CCSD(T)": -1.54}], "agreement": {"margin": 0.05, "all methods": {"on_each_member's_sign": {"agree": 3, "disagree": 0}, "on_each_pair's_order": {"agree": 1, "disagree": 0, "too_close_to_tell": 2}}, "PBE0-D3(BJ) against ωB97M-V": {"on_each_member's_sign": {"agree": 3, "disagree": 0}, "on_each_pair's_order": {"agree": 1, "disagree": 0, "too_close_to_tell": 2}, "mean_difference": 0.2, "mean_absolute_difference_as_percent_of_the_mean_size": 12.2, "mean_absolute_difference_in_changes_between_members_as_percent_of_their_mean_size": 16.7}, "r²SCAN-D4 against ωB97M-V": {"on_each_member's_sign": {"agree": 3, "disagree": 0}, "on_each_pair's_order": {"agree": 1, "disagree": 0, "too_close_to_tell": 2}, "mean_difference": 0.237, "mean_absolute_difference_as_percent_of_the_mean_size": 14.4, "mean_absolute_difference_in_changes_between_members_as_percent_of_their_mean_size": 25.0}, "B2GP-PLYP-D3(BJ) against ωB97M-V": {"on_each_member's_sign": {"agree": 3, "disagree": 0}, "on_each_pair's_order": {"agree": 2, "disagree": 0, "too_close_to_tell": 1}, "mean_difference": 0.0933, "mean_absolute_difference_as_percent_of_the_mean_size": 5.7, "mean_absolute_difference_in_changes_between_members_as_percent_of_their_mean_size": 16.7}, "CCSD(T) against ωB97M-V": {"on_each_member's_sign": {"agree": 3, "disagree": 0}, "on_each_pair's_order": {"agree": 1, "disagree": 0, "too_close_to_tell": 2}, "mean_difference": 0.05, "mean_absolute_difference_as_percent_of_the_mean_size": 3.0, "mean_absolute_difference_in_changes_between_members_as_percent_of_their_mean_size": 16.7}}}, {"quantity": "the threshold at 0 K of dissociative ionisation, in eV", "methods_and_checks": ["A threshold is the least energy that an electron has to bring for the parts at rest, with no barrier or resonance calculated, and a negative one means that the step gives out energy. Single points in PySCF, in a triple-zeta basis with diffuse functions (quadruple zeta for CCSD(T)), on ωB97X-D3(BJ) structures, with a shared spin–orbit shift and, unless the value is vertical, zero-point energy. A member may never have been made. Each ion has the lowest form that any start reached. Other isomers weren't searched for, and may lie lower. The check that follows covers only the members that are marked as within it. On 16 measured thresholds of dissociative ionisation (of halomethanes, three hydrides and three carbonyls), ωB97M-V is off by a mean of 0.25 eV (2.1%), which passes the limit of 3% that was set beforehand, as do its trends."], "members": [{"member": "e⁻ + GeCl3 → GeCl2⁺ + Cl + 2 e⁻", "ωB97M-V": 12.02, "PBE0-D3(BJ)": 12.06, "r²SCAN-D4": 12.12, "B2GP-PLYP-D3(BJ)": 11.99, "CCSD(T)": 12.04}, {"member": "e⁻ + GeCl2Br → GeClBr⁺ + Cl + 2 e⁻", "ωB97M-V": 11.81, "PBE0-D3(BJ)": 11.85, "r²SCAN-D4": 11.91, "B2GP-PLYP-D3(BJ)": 11.78, "CCSD(T)": 11.83}, {"member": "e⁻ + GeClBr2 → GeBr2⁺ + Cl + 2 e⁻", "ωB97M-V": 11.64, "PBE0-D3(BJ)": 11.66, "r²SCAN-D4": 11.72, "B2GP-PLYP-D3(BJ)": 11.59, "CCSD(T)": 11.64}], "agreement": {"margin": 0.05, "all methods": {"on_each_member's_sign": {"agree": 3, "disagree": 0}, "on_each_pair's_order": {"agree": 3, "disagree": 0}}, "PBE0-D3(BJ) against ωB97M-V": {"on_each_member's_sign": {"agree": 3, "disagree": 0}, "on_each_pair's_order": {"agree": 3, "disagree": 0}, "mean_difference": 0.0333, "mean_absolute_difference_as_percent_of_the_mean_size": 0.3, "mean_absolute_difference_in_changes_between_members_as_percent_of_their_mean_size": 5.3}, "r²SCAN-D4 against ωB97M-V": {"on_each_member's_sign": {"agree": 3, "disagree": 0}, "on_each_pair's_order": {"agree": 3, "disagree": 0}, "mean_difference": 0.0933, "mean_absolute_difference_as_percent_of_the_mean_size": 0.8, "mean_absolute_difference_in_changes_between_members_as_percent_of_their_mean_size": 5.3}, "B2GP-PLYP-D3(BJ) against ωB97M-V": {"on_each_member's_sign": {"agree": 3, "disagree": 0}, "on_each_pair's_order": {"agree": 3, "disagree": 0}, "mean_difference": -0.0367, "mean_absolute_difference_as_percent_of_the_mean_size": 0.3, "mean_absolute_difference_in_changes_between_members_as_percent_of_their_mean_size": 5.3}, "CCSD(T) against ωB97M-V": {"on_each_member's_sign": {"agree": 3, "disagree": 0}, "on_each_pair's_order": {"agree": 3, "disagree": 0}, "mean_difference": 0.0133, "mean_absolute_difference_as_percent_of_the_mean_size": 0.1, "mean_absolute_difference_in_changes_between_members_as_percent_of_their_mean_size": 5.3}}}, {"quantity": "the threshold at 0 K of dissociative attachment, with the electron on what remains, in eV", "methods_and_checks": ["A threshold is the least energy that an electron has to bring for the parts at rest, with no barrier or resonance calculated, and a negative one means that the step gives out energy. Single points in PySCF, in a triple-zeta basis with diffuse functions (quadruple zeta for CCSD(T)), on ωB97X-D3(BJ) structures, with a shared spin–orbit shift and, unless the value is vertical, zero-point energy. A member may never have been made. Each ion has the lowest form that any start reached. Other isomers weren't searched for, and may lie lower. Thresholds of attachment aren't checked against measurements."], "members": [{"member": "e⁻ + GeCl3 → GeCl2⁻ + Cl", "ωB97M-V": 0.47, "PBE0-D3(BJ)": 0.55, "r²SCAN-D4": 0.6, "B2GP-PLYP-D3(BJ)": 0.49, "CCSD(T)": 0.45}, {"member": "e⁻ + GeCl2Br → GeClBr⁻ + Cl", "ωB97M-V": 0.43, "PBE0-D3(BJ)": 0.51, "r²SCAN-D4": 0.56, "B2GP-PLYP-D3(BJ)": 0.45, "CCSD(T)": 0.39}, {"member": "e⁻ + GeClBr2 → GeBr2⁻ + Cl", "ωB97M-V": 0.39, "PBE0-D3(BJ)": 0.47, "r²SCAN-D4": 0.52, "B2GP-PLYP-D3(BJ)": 0.41, "CCSD(T)": 0.34}], "agreement": {"margin": 0.05, "all methods": {"on_each_member's_sign": {"agree": 3, "disagree": 0}, "on_each_pair's_order": {"agree": 1, "disagree": 0, "too_close_to_tell": 2}}, "PBE0-D3(BJ) against ωB97M-V": {"on_each_member's_sign": {"agree": 3, "disagree": 0}, "on_each_pair's_order": {"agree": 1, "disagree": 0, "too_close_to_tell": 2}, "mean_difference": 0.08, "mean_absolute_difference_as_percent_of_the_mean_size": 18.6, "mean_absolute_difference_in_changes_between_members_as_percent_of_their_mean_size": 0.0}, "r²SCAN-D4 against ωB97M-V": {"on_each_member's_sign": {"agree": 3, "disagree": 0}, "on_each_pair's_order": {"agree": 1, "disagree": 0, "too_close_to_tell": 2}, "mean_difference": 0.13, "mean_absolute_difference_as_percent_of_the_mean_size": 30.2, "mean_absolute_difference_in_changes_between_members_as_percent_of_their_mean_size": 0.0}, "B2GP-PLYP-D3(BJ) against ωB97M-V": {"on_each_member's_sign": {"agree": 3, "disagree": 0}, "on_each_pair's_order": {"agree": 1, "disagree": 0, "too_close_to_tell": 2}, "mean_difference": 0.02, "mean_absolute_difference_as_percent_of_the_mean_size": 4.7, "mean_absolute_difference_in_changes_between_members_as_percent_of_their_mean_size": 0.0}, "CCSD(T) against ωB97M-V": {"on_each_member's_sign": {"agree": 3, "disagree": 0}, "on_each_pair's_order": {"agree": 1, "disagree": 0, "too_close_to_tell": 2}, "mean_difference": -0.0367, "mean_absolute_difference_as_percent_of_the_mean_size": 8.5, "mean_absolute_difference_in_changes_between_members_as_percent_of_their_mean_size": 37.5}}}]}